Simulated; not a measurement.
{"formula": "MnNiPtZn", "space_group": "I-4m2", "property": "optical response and colour of a metal", "method": {"name": "r²SCAN", "program": "dft", "known_error": "In our tests on 21 metals, its reflectance near 633 nm missed the measured one by 4 percentage points in the median, but by 19 to 28 in copper, TiN and AuAl₂, and in an earlier test by 38 in VN."}, "notes": ["The spectrum is that of independent particles, without local fields or spin–orbit coupling. The free electrons' damping isn't calculated, but taken as 0.1 eV. The transitions between bands are smeared by 0.1 eV, and their lifetimes, which would smooth peaks and dips, are left out.", "A reflectance is a flat surface's at normal incidence, and the colour is that of its mirror reflection in daylight. They and ε are means over polarisations. The film is free-standing and has that mean ε, and the sunlight is AM1.5G. The sphere is far smaller than the wavelength, and a value for a range is a mean over photon energy.", "These are the figures of the magnetic order that is given, and can change much with that order. The plasma energy and colour can be far off if the moments are false.", "The lowest plasmon is taken as the first energy at which ε₁ rises through zero with an ε₂ under 2, or under 5 if that zero is sharp.", "The remaining notes are on the crystal's structure and ground state.", "r²SCAN can give a metal moments that are too large, or that the real one lacks, and can choose the wrong order."], "values": {"unscreened_plasma_energy_of_free_electrons_eV": 3.35, "least_unscreened_plasma_energy_over_polarisations_eV": 3.15, "polarisation_of_plasmon_and_onset": "along c", "lowest_plasmon_eV": null, "interband_onset_eV": null, "reflectance_percent": {"450 nm": 63, "550 nm": 65, "633 nm": 65, "650 nm": 65}, "permittivity_at_633_nm": {"ε1": -6.0, "ε2": 35}, "interband_ε2": {"0.5 eV": 18, "0.75 eV": 38, "1 eV": 60, "1.25 eV": 51, "1.5 eV": 40, "2 eV": 34, "3 eV": 12, "5 eV": 7.0}, "plasmonic_quality_−ε1/ε2_at_633_nm": 0.17, "colour_CIELAB": {"L*": 84, "a*": 0, "b*": 2, "C*": 2}, "sunlight_absorbed_by_an_opaque_piece_percent": 36, "daylight_through_a_10_nm_film_percent": 15, "width_of_hyperbolic_range_eV": 0.0, "absorption_of_a_small_sphere_in_water_um2_per_um3": {"400 to 700 nm": 13, "700 to 1350 nm": 3.0}, "mean_interband_ε2_from_800_to_2500_nm": 45}, "structure": {"cell": {"a": 3.882, "c": 7.014}, "sites": [["Mn", "2a", 0, 0, 0], ["Ni", "2c", 0, 0.5, 0.25], ["Pt", "2d", 0, 0.5, 0.75], ["Zn", "2b", 0, 0, 0.5]], "relaxed_in": "r²SCAN", "starting_structure": "a calculated one from the Open Quantum Materials Database"}, "ground_state": {"method": "r²SCAN", "program": "dft", "energy_above_hull_meV_per_atom": 18, "magnetic_order": "antiferromagnetic"}, "notes_on_the_results": {"notes": ["The free electrons' plasma energy is 3.35 eV (3.2 across c and 3.7 along c). The plasmon is given for light polarised along c, where the crystal conducts best. That polarisation's ε₁ first rises through zero at 0.45 eV, but with an ε₂ of 28 that is too damped to count as a plasmon. That polarisation has no plasmon up to 24 eV.", "Up to 8 eV, the mean ε₂ of the transitions between bands has a local peak of 60 at 1.0 eV. For light polarised along c, the ε₂ of the transitions between bands is already over 1 at 0.3 eV, the lowest energy that is looked at, so no onset is given.", "The absorption of a small sphere of it in water has no strong, clear peak between 0.5 and 5 eV, but rises to 69 μm² per μm³ by 5 eV. The sphere's plasmon needs ε₁ near −3.5 and a small ε₂.", "From 1.25 eV to 1.48 eV, ε₁ is negative for one polarisation and positive for another. But to count as hyperbolic it has to be larger in size than ε₂ in both, and no such range is 0.05 eV wide. Within that stretch it comes nearest at 1.36 eV, where ε is 8.3 + 41i across c and −6.3 + 48i along c."]}, "run_times": {"this_property": ["r²SCAN single point with independent-particle optics (8 atoms, 810 k-points, 405-point k-mesh for the optics, 129 bands, k·p interpolation between the k-points, spin-polarised): 3.0 min on 4 vCPUs (AMD EPYC)."]}}